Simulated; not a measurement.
{"formula": "PtO2", "space_group": "Pnnm", "property": "Seebeck coefficient against doping and temperature", "of": {"carriers": "electrons"}, "method": {"name": "Boltzmann equation at a constant relaxation time, on r²SCAN's bands with spin–orbit coupling", "program": "The DFT code and BoltzTraP2 26.3.1", "known_error": "In our tests on 18 doped crystals with gaps under 1 eV in r²SCAN, it missed 76 measured coefficients by 24 μV/K in the median, and nine in ten by under 100."}, "notes": ["BoltzTraP2 interpolated the bands from 495 k-points that symmetry leaves distinct, and misses further points near the edges by about 1 meV.", "Each mass is that of one parabolic band with as many electrons and the same conductivity or Seebeck coefficient. Those are of the electrons alone, and count the undoped crystal's own among them.", "The values without an axis are for grains of all orientations side by side.", "While one sign of carrier conducts, the coefficient depends on how the relaxation time changes with energy, and not on its length. The second set of values has scattering in proportion to the density of states, which in doped crystals missed measurements by more, nearly always falling short, and sometimes had the wrong sign.", "Doping only moves the Fermi level in the static crystal's bands, which is crude at 10²¹ per cm³. Phonon drag and polarons are left out, and whether the crystal can be so doped or so heated isn't calculated.", "The remaining notes are on the crystal's structure and ground state.", "The measured crystal that matches it was made under high pressure, and may be only metastable at normal pressure."], "caution": "Some of these results are doubtful; see the notes after them.", "values": {"net_doping_per_cm3": [1e+18, 1e+19, 1e+20, 1e+21], "seebeck_coefficient_microvolt_per_K": {"300 K": [-729, -531, -338, -168], "600 K": [-641, -627, -432, -238], "900 K": [-132, -336, -462, -274]}, "seebeck_coefficient_with_scattering_by_density_of_states_microvolt_per_K": {"300 K": [-629, -432, -246, -131], "600 K": [-645, -586, -392, -219], "900 K": [-257, -410, -448, -264]}, "seebeck_coefficient_by_axis_microvolt_per_K": {"a": {"300 K": [-718, -520, -328, -159], "600 K": [-635, -618, -422, -229], "900 K": [-80, -297, -453, -267]}, "b": {"300 K": [-721, -523, -333, -168], "600 K": [-573, -627, -433, -240], "900 K": [-62, -282, -462, -276]}, "c": {"300 K": [-753, -555, -359, -178], "600 K": [-719, -638, -442, -244], "900 K": [-287, -441, -472, -279]}}, "conductivity_over_relaxation_time_1e18_per_ohm_m_s": {"300 K": [0.011, 0.11, 1.1, 12], "600 K": [0.016, 0.13, 1.3, 14], "900 K": [0.26, 0.31, 1.5, 15]}, "conductivity_over_relaxation_time_by_axis_1e18_per_ohm_m_s": {"a": {"300 K": [0.014, 0.14, 1.4, 14], "600 K": [0.018, 0.15, 1.5, 15], "900 K": [0.29, 0.33, 1.6, 16]}, "b": {"300 K": [0.011, 0.11, 1.1, 11], "600 K": [0.016, 0.12, 1.2, 13], "900 K": [0.27, 0.3, 1.4, 14]}, "c": {"300 K": [0.0096, 0.096, 0.99, 12], "600 K": [0.015, 0.13, 1.3, 14], "900 K": [0.22, 0.28, 1.5, 15]}}, "undoped_seebeck_coefficient_microvolt_per_K": {"600 K": 7, "900 K": -103}, "undoped_seebeck_coefficient_with_scattering_by_density_of_states_microvolt_per_K": {"600 K": -120, "900 K": -234}, "undoped_seebeck_coefficient_by_axis_microvolt_per_K": {"a": {"600 K": 9, "900 K": -51}, "b": {"600 K": 164, "900 K": -33}, "c": {"600 K": -232, "900 K": -263}}, "undoped_conductivity_over_relaxation_time_1e18_per_ohm_m_s": {"600 K": 0.0097, "900 K": 0.26}, "undoped_conductivity_over_relaxation_time_by_axis_1e18_per_ohm_m_s": {"a": {"600 K": 0.011, "900 K": 0.29}, "b": {"600 K": 0.011, "900 K": 0.27}, "c": {"600 K": 0.0074, "900 K": 0.21}}, "undoped_carriers_of_each_sign_per_cm3": {"600 K": 3.6e+17, "900 K": 9.9e+18}, "fermi_level_above_the_conduction_band_bottom_eV": {"300 K": [-0.14, -0.08, -0.02, 0.06], "600 K": [-0.34, -0.22, -0.1, 0.03], "900 K": [-0.38, -0.35, -0.21, -0.01]}, "conductivity_mass_in_electron_masses": {"300 K": [2.5, 2.5, 2.5, 2.3], "600 K": [2.1, 2.1, 2.1, 2.0], "900 K": [1.9, 1.9, 1.9, 1.8]}, "seebeck_mass_in_electron_masses": {"300 K": [6.2, 6.2, 6.4, 7.2], "600 K": [6.7, 6.7, 6.7, 6.6], "900 K": [6.1, 6.1, 6.1, 5.9]}, "highest_power_factor_over_relaxation_time_1e10_W_per_m_K2_s": {"300 K": 35, "600 K": 78, "900 K": 110}, "doping_at_that_power_factor_per_cm3": {"300 K": 1e+21, "600 K": 1e+21, "900 K": 1e+21}, "seebeck_coefficient_at_that_power_factor_microvolt_per_K": {"300 K": -168, "600 K": -238, "900 K": -274}, "gap_of_these_bands_eV": 0.82}, "structure": {"cell": {"a": 4.53, "b": 4.51, "c": 3.147}, "sites": [["Pt", "2a", 0, 0, 0], ["O", "4g", 0.2621, 0.3578, 0]], "relaxed_in": "r²SCAN", "starting_structure": "a measured one from the Crystallography Open Database"}, "ground_state": {"method": "r²SCAN", "program": "dft", "energy_above_hull_meV_per_atom": 0, "magnetic_order": "none"}, "notes_on_the_results": {"notes": ["The undoped crystal's own electrons and holes change the coefficient by 10 μV/K or more up to 10¹⁸ per cm³ at 600 K and up to 10²⁰ at 900 K, and the second set's often at heavier doping and lower temperature too. Those values hang on the gap, and on giving electrons and holes the same relaxation time. r²SCAN usually makes a gap too narrow. HSE06 gives these bands a gap of 2.04 eV.", "The bands have a gap of 0.82 eV, against a gap of 0.83 eV without spin–orbit coupling.", "Within 0.3 eV of their bottom, the conduction bands have minima at the zone-boundary point k = (0.5, 0, 0.5) (one valley), at the zone-boundary point k = (0, 0.5, 0.5) (one valley, 0.09 eV higher), at the zone-boundary point k = (0.5, 0, 0.5) (one valley, 0.12 eV higher), at the zone-boundary point k = (0, 0.5, 0.5) (one valley, 0.19 eV higher) and further off at other points. Here k is in the reciprocal axes of the conventional cell. Valleys with a barrier of under 15 meV between them count as one.", "The undoped values hang on the gap, and the coefficient above all on the assumption that electrons and holes have the same relaxation time. At 600 K the two sets disagree even in its sign, so the bands alone don't settle it. At 300 K the gap is too wide for the sums to give them.", "The highest power factor is sought among the dopings of 10¹⁷ to 10²¹ per cm³ that give the coefficient the carriers' own sign, and leave the Fermi level within 0.5 eV of the gap. At 300, 600 and 900 K it is still rising at one of those limits.", "The remaining notes are on the crystal's structure and ground state.", "In our tests on compounds of Rh, Ir, Pd, Pt or Au with oxygen or a halogen, so narrow a gap in r²SCAN was typically 45 to 65% narrower than HSE06's, which may itself be too wide."]}, "run_times": {"this_property": ["r²SCAN+SOC single point with band energies, 3 runs (6 atoms, 280 k-points): from 8 s (bands at 112 k-points) to 14 s (bands at 298 k-points) on 16 vCPUs (AMD EPYC), summing to 32 s.", "BoltzTraP2, band interpolation and Boltzmann transport (6 atoms, 5 bands, 495 irreducible k-points): 7 s on 4 vCPUs (AMD EPYC).", "BoltzTraP2, band interpolation and search for valleys (6 atoms, 5 bands, 495 irreducible k-points): 5 s on 4 vCPUs (AMD EPYC).", "Together these used 9.3 vCPU-minutes."]}}